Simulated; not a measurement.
{"formula": "Pd8Ge2As", "space_group": "C2/m", "property": "relaxed structure and formation energy", "method": {"name": "r²SCAN", "program": "dft", "known_error": "On alloys and other crystals with few anions or none in our tests, it missed measured formation enthalpies by 0.05 eV per atom and volumes by 1.5% on average. Its competing phases and elements may have used any of our builds. Put on one zero, their energies agreed within 0.13 meV per atom in nine of ten, but about one magnetic run in fifty ended in another state."}, "notes": ["A learned potential took the relaxation's first steps, and DFT finished it. No distortion of lower symmetry was looked for, except any that an order of spins or orbitals brings, so the crystal may be unstable against one.", "The hull is built from a list of measured and predicted phases of these elements, in the same method. Most of those were relaxed by a learned potential and then loosely by DFT, which in a few left the potential's cell as it was.", "In our tests the cohesive energies of 22 transition metals missed by 0.4 eV per atom on average, and a compound carries its elements' errors in proportion.", "The states at the Fermi level are averaged over about 0.1 eV.", "A label such as Pd1 counts that element's sites, in the structure's order.", "Our list of phases has no other structure of this formula, so none was compared."], "structure": {"cell": {"a": 14.812, "b": 4.108, "c": 5.785, "beta": 108.05}, "sites": [["Pd", "4i", 0.0928, 0, 0.4501], ["Pd", "4i", 0.1658, 0, 0.9659], ["Pd", "4i", 0.2957, 0, 0.6929], ["Pd", "4i", 0.4727, 0, 0.2215], ["Ge", "4i", 0.3196, 0, 0.3014], ["As", "2a", 0, 0, 0]], "relaxed_in": "r²SCAN", "before_relaxation": {"source": "a calculated one from the Alexandria database", "space_group": "C2/m", "cell": {"a": 14.907, "b": 4.17, "c": 5.797, "beta": 107.92}, "sites": [["Pd", "4i", 0.0939, 0, 0.4493], ["Pd", "4i", 0.1649, 0, 0.9657], ["Pd", "4i", 0.2969, 0, 0.6961], ["Pd", "4i", 0.4739, 0, 0.2235], ["Ge", "4i", 0.3195, 0, 0.2998], ["As", "2a", 0, 0, 0]]}}, "values": {"formation_energy_eV_per_atom": -0.432, "energy_above_hull_meV_per_atom": 5, "cohesive_energy_eV_per_atom": 4.38, "band_gap_eV": 0.0, "states_at_fermi_level_per_eV_per_atom": 0.32, "unenhanced_sommerfeld_coefficient_mJ_per_K2_per_mol_of_atoms": 0.76, "density_g_per_cm3": 10.63, "volume_Å3_per_atom": 15.21, "magnetic_order": "none", "dimensions_of_bonding": 3, "is_polar": false, "nearest_neighbours_Å": {"Pd–Ge": 2.4, "Pd–As": 2.52}, "neighbours": {"Pd1": "1 As at 2.54 Å, 2 Ge at 2.61 Å and 9 Pd at 2.77 to 3.15 Å", "Pd2": "3 Ge (1 at 2.49 and 2 at 2.62 Å), 1 As at 2.52 Å and 6 Pd (2 at 2.78, 2 at 2.84 and 2 at 2.87 Å)", "Pd3": "3 Ge (1 at 2.40 and 2 at 2.68 Å) and 8 Pd at 2.78 to 3.03 Å", "Pd4": "1 Ge at 2.45 Å, 2 As at 2.52 Å and 8 Pd at 2.77 to 3.15 Å", "Ge": "9 Pd at 2.40 to 2.68 Å", "As": "8 Pd (6 at 2.52 and 2 at 2.54 Å) [AsPd₈ cube]"}, "lowest_mixture_of_other_formulas": [{"formula": "Pd21Ge8", "space_group": "I4_1/a", "share_of_atoms": 0.527, "formation_energy_eV_per_atom": -0.468, "structure_is_from": "the Materials Project"}, {"formula": "Pd3As", "space_group": "I-4", "share_of_atoms": 0.364, "formation_energy_eV_per_atom": -0.368, "structure_is_from": "the Materials Project"}, {"formula": "Pd2Ge", "space_group": "P-62m", "share_of_atoms": 0.109, "formation_energy_eV_per_atom": -0.522, "structure_is_from": "the Materials Project"}], "energy_above_that_mixture_meV_per_atom": 5}, "notes_on_the_results": {"notes": ["The formation energy is relative to fcc Pd (ferromagnetic in r²SCAN, unlike the real metal; the moments lower that metal by about 10 meV per Pd atom), diamond Ge and black As (not its usual form).", "The relaxed crystal is itself among the listed phases, one from Alexandria.", "No lower state came from starting with parallel spins."]}, "run_times": {"relaxation_and_ground_state": ["The learned potential PET-MAD, first guess at the structure, which DFT may not use (11 atoms): 14 s on 4 vCPUs (AMD EPYC).", "r²SCAN single point, 2 runs (11 atoms): 15 s (200 k-points, light settings) and 19 s (72 k-points, spin-polarised) on 4 vCPUs (AMD EPYC).", "r²SCAN single point, 3 runs (11 atoms): from 9 s (200 k-points, spin-polarised, light settings) to 16 s (576 k-points) on 16 vCPUs (AMD EPYC), summing to 36 s.", "r²SCAN relaxation (11 atoms, 243 k-points, 5 steps): 15 s on 16 vCPUs (AMD EPYC).", "r²SCAN single point with band energies (11 atoms, 288 k-points, bands at 372 k-points): 24 s on 16 vCPUs (AMD EPYC).", "Together these used 23 vCPU-minutes."]}}